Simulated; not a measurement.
{"what": "Modifying a surface, as before an etch: added Br, on bare 4H-SiC(11-20)", "coverage": "8 Br atoms in the cell, which is 7.5 per nm², or 4 for each (1×1) cell of the unreconstructed face", "series": "The coverage changes, through 2, 4, 8, 12, 16 and 20 in the cell.", "method": "Plane-wave PAW DFT in our DFT code, with a smooth cutoff centred on 570 eV, a Γ-centred 3×3 mesh, a dipole correction, and Gaussian smearing of 0.02 eV, extrapolated to zero. Slabs and gases were relaxed in r²SCAN+rVV10. RPBE, rev-vdW-DF2 and HSE06 are single points on the r²SCAN+rVV10 structures and lattice, and of those only rev-vdW-DF2 has dispersion. The cell keeps the untreated lattice, so a modified layer can be strained. Energies have no zero-point, thermal or spin–orbit terms, and none is a barrier. Each slab's energy had a search for lower electronic states, spin-polarised ones included (a lighter one in HSE06). Each gas is the lowest of a few shapes, in each functional's own lowest spin, which needn't be the measured ground state.", "starting_surface": "C₅₆Si₅₆, over 107.2 Å². The slab was cut from the bulk crystal, with 7 atomic layers and a bare, relaxed back. The lowest 3 are held. The best arrangements from annealing with the learned potential PET-MAD-S were at most 0.01 eV lower in DFT.", "search": "Basin hopping with short anneals, on the learned potentials PET-MAD-XS and PET-MAD-S (1.6), which have no spin, tried 8,424 structures, with the added atoms on the surface, in its bonds and beneath it. From the lowest, 200 more were tried on another learned potential. The lowest structures at a neighbouring coverage (after a further search) and with other added elements were also tried here, first on a learned potential. The surface's own atoms could move, but none was added or lost. A structure didn't count if a molecule had come off, if two like added atoms had bonded, if one lay among the held atoms, or if it stood over 6 Å above the starting top. DFT calculated 20 of them and relaxed 9, with PET-MAD-S choosing the optimiser's steps. DFT ranked them without spin, apart from the few that had a search for lower states, and then tried 4 of the others again with spin. The lowest in this cell needn't be the real surface's form, nor one that it can reach.", "known_errors": "This kind's check against measurements passed for structures, and missed for energies and levels. In r²SCAN+rVV10, 25 bond lengths of adatoms on metals, Si and Ge were off by a mean 1.3% (0.03 Å), and the commonest site was right in all 30 layers, though for I on Ni(100) the lowest structure was a rebuilt one, and not the measured overlayer. It overbound H, O, Cl and I on metals by a mean 12% of the bond to the free atom (0.41 eV in 14 cases, against a mark of 8%), and by 28% in the four with a halogen. On those 14, rev-vdW-DF2 erred by 12% and RPBE by 5%. They take the lowest calculated coverage, which can be below the measured one. In r²SCAN+rVV10, eight changes of a work function, ionisation energy or electron affinity were off by a mean 38% (0.51 eV, against a mark of 25%), and 11 of 12 measured signs were right. The largest error was 87% (2.6 eV), for O on diamond, where the search found a rebuilt layer that the real surface needn't have. No binding energy was checked on a semiconductor. Against nine measured enthalpies of reactions among main-group gases, the bare electronic energies were off by a mean 2% (0.16 eV) in r²SCAN+rVV10, 8% in RPBE, 5% in rev-vdW-DF2 and 2% in HSE06. Against four of tungsten's fluorides, which also lack spin–orbit coupling, r²SCAN+rVV10 overbound by a mean 7% (0.9 eV). Removal energies haven't been checked against measurements, and aren't etch rates. They can jump by several eV between coverages, with how well the hole heals. Of about 1,600 whose remaining atoms another calculation also reached, a fifth were over 10% lower with the rest in its lowest known form. RPBE's removal energies can be far below the others'. In one test each on Si, TiN and HfO₂, relaxing the slabs in RPBE at its own volume raised them by 1, 5 and 19% (up to 0.65 eV), which closed under a fifth of that difference. A second search, twice as hard and from another seed, ended over 0.05 eV a cell above or below the first in 3 of 78 plain overlayers, and in 33 of 76 rebuilt layers. Those 33 differed by a median 3% of the mean reaction energy (0.04 eV), and four by over 10%. On the same structures and one k-point, VASP differed from our DFT code by a mean 0.7% in both 173 reaction energies (0.01 eV) and 100 removal energies (0.03 eV).", "lowest_structure_in_r²SCAN+rVV10": "The added atoms lie on the surface, and break none of its back bonds.", "reaction_energies_eV (negative is downhill)": [{"reaction": "1/2 Br₂(g) → Br(surface)", "mean_from_the_starting_surface": {"r²SCAN+rVV10": -1.9, "RPBE": -1.13, "rev-vdW-DF2": -1.59, "HSE06": -1.52}, "methods_on_its_sign": "they agree", "mean_from_4_to_8_in_the_cell": {"r²SCAN+rVV10": -1.8, "RPBE": -0.9, "rev-vdW-DF2": -1.44, "HSE06": -1.39}}, {"reaction": "Br(g) → Br(surface)", "mean_from_the_starting_surface": {"r²SCAN+rVV10": -3.07, "RPBE": -2.24, "rev-vdW-DF2": -2.83, "HSE06": -2.65}, "methods_on_its_sign": "they agree"}, {"reaction": "HBr(g) → Br(surface) + 1/2 H₂(g)", "mean_from_the_starting_surface": {"r²SCAN+rVV10": -1.38, "RPBE": -0.65, "rev-vdW-DF2": -1.15, "HSE06": -0.97}, "methods_on_its_sign": "they agree"}], "taking_off_an_atom": {"about": "The energy to take one atom of the surface into the gas, alone or with ligands from within 5 Å. PET-MAD-S ranked up to 12 unlike atoms that have enough within that reach, mostly with only their own and the nearest others, and DFT relaxed what the easiest of those left behind. That had no further search, so each value is an upper bound on its reaction's energy in this cell. A lone atom was taken from a modified site. Bonds and moves are net changes, since a like atom can drop into the hole. Only these products were tried.", "from_this_surface": [{"leaves_as": "SiBr(g)", "its_unpaired_electrons_in_r²SCAN+rVV10": 1, "energy_eV": {"r²SCAN+rVV10": 4.49, "RPBE": 1.95, "rev-vdW-DF2": 3.06, "HSE06": 3.47}, "methods_on_the_sign": "they agree", "bonds_cut": {"C–Si": 3}, "net_bonds_gained_by_the_rest": {"Si–Si": 1, "C–C": 2, "C–Br": 1, "C–Si": -2, "Si–Br": -1}, "its_ligands": "It had 1 of its 1 ligand already.", "atoms_tried": 3, "largest_move_of_the_rest_Å": 2.28}, {"leaves_as": "SiBr₄(g)", "its_unpaired_electrons_in_r²SCAN+rVV10": 0, "energy_eV": {"r²SCAN+rVV10": 3.91, "RPBE": 0.16, "rev-vdW-DF2": 2.38, "HSE06": 2.31}, "methods_on_the_sign": "they agree", "bonds_cut": {"C–Si": 3, "Si–Br": 3}, "net_bonds_gained_by_the_rest": {"Si–Si": 1, "C–C": 2, "C–Si": -2}, "its_ligands": "It had 1 of its 4 ligands, and took 3 from other atoms.", "atoms_tried": 3, "largest_move_of_the_rest_Å": 2.41}, {"leaves_as": "CBr₄(g)", "its_unpaired_electrons_in_r²SCAN+rVV10": 0, "energy_eV": {"r²SCAN+rVV10": 8.51, "RPBE": 4.8, "rev-vdW-DF2": 6.89, "HSE06": 7.01}, "methods_on_the_sign": "they agree", "bonds_cut": {"C–Si": 3, "Si–Br": 4}, "net_bonds_gained_by_the_rest": {"Si–Si": 2}, "its_ligands": "It had none of its 4 ligands, and took 4 from other atoms.", "atoms_tried": 2, "largest_move_of_the_rest_Å": 0.52}], "from_the_starting_surface": [{"leaves_as": "Si(g)", "its_unpaired_electrons_in_r²SCAN+rVV10": 2, "energy_eV": {"r²SCAN+rVV10": 7.31, "RPBE": 6.17, "rev-vdW-DF2": 6.78, "HSE06": 7.17}, "methods_on_the_sign": "they agree", "bonds_cut": {"C–Si": 3}, "net_bonds_gained_by_the_rest": {"C–C": 2, "C–Si": -2}, "atoms_tried": 3, "largest_move_of_the_rest_Å": 2.42, "with_the_rest_in_its_lowest_known_form": {"about": "Another calculation reached a lower structure of the remaining atoms, by taking SiS off the surface with added S (1 in the cell). Getting there from this one may take several hops, which weren't calculated.", "energy_eV": {"r²SCAN+rVV10": 7.08, "RPBE": 5.91, "rev-vdW-DF2": 6.54, "HSE06": 6.98}}}]}, "the_modified_layer": {"about": "All in r²SCAN+rVV10, as means over each group. For the surface's own atoms, two numbers are the values before and after the modification. Bonds are judged by distance. A back bond joins two of the starting surface's atoms, other than H and terminal groups, and counts as broken once it's 25% longer or another atom has gone into it. ICOHP (more negative for a stronger covalent bond, and not a bond energy) and the bond order ICOBI come from our DFT code's own, still provisional projection, and compare only between bonds of the same elements. Bader's charges are left out where their basins are in doubt. Löwdin's depend on the projection, and show only trends.", "added_atoms": [{"atoms": "8 Br, bonded to 1 Si", "height_over_those_Å": 1.97, "Bader_charge_e": -0.68, "Löwdin_charge_e": -0.13, "Br–Si": {"length_Å": 2.218, "ICOHP_eV": -6.79, "ICOBI": 0.9}}], "lowest_and_highest_added_atom_over_the_starting_top_Å": [1.82, 2.09], "mean_distance_to_the_nearest_like_added_atom_Å": {"Br": 3.38}, "the_surface's_atoms": [{"atoms": "8 Si, bonded to 1 Br of the added atoms", "rise_Å": 0.24, "Bader_charge_e": [2.75, 2.89], "change_of_Löwdin_charge_e": -0.11, "size_of_the_Hirshfeld_moment_μB": [0, 0.11], "back_bonds_an_atom": {"before": 3.0, "kept": 3.0}, "kept_back_bonds": {"to": "C", "length_Å": [1.792, 1.849], "ICOHP_eV": [-8.54, -7.48], "ICOBI": [1.036, 0.844]}}], "broken_back_bonds_in_the_cell": 0, "the_cell's_net_and_summed_absolute_moments_μB": {"after": [8.0, 7.9]}}, "levels_eV": {"about": "The edges are the highest filled and lowest empty levels on the mesh, from the vacuum over the top face. The whole slab's are often states of its untreated back, so the upper half's take only levels with a third or more of their weight above about the starting slab's middle, and can jump by 1 eV or more as a level crosses that share. They are a thin slab's, which may be surface states, and aren't the bulk's ionisation energy or electron affinity.", "edges": {"r²SCAN+rVV10": {"before": {"whole_slab": [-5.64, -4.63], "upper_half": [-5.64, -4.63]}, "after": {"whole_slab": [-6.15, -4.92], "upper_half": [-6.38, -4.92]}}, "HSE06": {"before": {"whole_slab": [-5.95, -4.39], "upper_half": [-5.95, -4.39]}, "after": {"whole_slab": [-6.54, -4.71], "upper_half": [-6.81, -4.71]}}}, "rise_of_the_vacuum_level_over_the_held_atoms'_potential": {"r²SCAN+rVV10": 0.38, "RPBE": 0.4, "rev-vdW-DF2": 0.33, "HSE06": 0.45}}, "other_structures": {"others_that_r²SCAN+rVV10_relaxed_to_within_0.01_to_0.2_eV_a_cell": 0, "some_with_other_sites_or_bonds (which needn't be the next lowest)": [{"r²SCAN+rVV10_energy_above_this_one_eV_a_cell": 0.94, "added_atoms": "7 Br bonded to 1 Si; 1 Br bonded to 2 Si. Broken bonds of the surface's own: 10. New ones: 9."}, {"r²SCAN+rVV10_energy_above_this_one_eV_a_cell": 1.52, "added_atoms": "5 Br bonded to 1 Si; 2 Br bonded to 1 C; 1 Br bonded to 1 C and 1 Si. Broken bonds of the surface's own: 0."}]}, "structure": {"about": "Relaxed in r²SCAN+rVV10, in Cartesian Å, and without its 64 deepest atoms.", "cell": [[10.652, 0.0, 0.0], [0.0, 10.068, 0.0], [0.0, 0.0, 29.0]], "added": ["Br 5.71 0.61 13.38", "Br 4.95 5.64 13.38", "Br 0.40 0.61 13.38", "Br 10.26 5.65 13.38", "Br 2.77 8.21 13.12", "Br 7.89 3.18 13.11", "Br 2.56 3.19 13.11", "Br 8.09 8.22 13.11"], "others": ["Si 5.41 5.02 11.30", "Si 5.25 10.05 11.30", "Si 0.08 5.02 11.30", "Si 10.58 10.05 11.30", "Si 1.78 7.54 11.25", "Si 7.11 7.54 11.25", "Si 8.87 2.50 11.25", "Si 3.55 2.51 11.25", "C 5.43 8.25 11.11", "C 5.23 3.22 11.11", "C 10.55 3.22 11.11", "C 0.10 8.25 11.11", "C 7.06 5.72 11.07", "C 3.60 0.69 11.07", "C 1.73 5.72 11.07", "C 8.92 0.69 11.07", "C 4.46 5.66 9.76", "C 6.20 0.62 9.76", "C 9.79 5.66 9.76", "C 0.87 0.62 9.76", "Si 4.44 7.54 9.72", "Si 6.22 2.51 9.72", "Si 0.89 2.51 9.72", "Si 9.77 7.54 9.72", "C 2.68 8.18 9.72", "C 7.98 3.15 9.72", "C 8.00 8.18 9.72", "C 2.65 3.15 9.72", "Si 2.71 5.02 9.71", "Si 8.03 5.02 9.71", "Si 2.62 10.05 9.71", "Si 7.95 10.05 9.71", "Si 5.35 5.02 8.20", "Si 5.31 10.06 8.20", "Si 0.02 5.02 8.20", "Si 10.63 10.06 8.20", "Si 1.78 7.54 8.19", "Si 7.11 7.54 8.19", "Si 3.55 2.50 8.19", "Si 8.88 2.50 8.19", "C 7.12 5.65 8.17", "C 3.54 0.61 8.17", "C 1.80 5.65 8.17", "C 8.86 0.61 8.17", "C 5.33 8.17 8.17", "C 5.33 3.14 8.17", "C 0.00 8.17 8.17", "C 0.00 3.14 8.17"]}, "run_times": ["r²SCAN+rVV10 relaxation of the starting surface in our DFT code, with other functionals' single points (112 atoms): 855 s on 16 vCPUs (Intel Xeon).", "r²SCAN+rVV10 relaxations of a gas in our DFT code, with other functionals' single points, 8 runs (1 to 5 atoms): 29 to 625 s each on 8 vCPUs (AMD EPYC, Intel Xeon).", "relaxations with the treatment undone, on the learned potential PET-MAD-S (1.6): 41 s on 16 vCPUs (AMD EPYC 9755).", "r²SCAN+rVV10 relaxations of the surfaces that products leave behind, in our DFT code, with other functionals' single points, 2 runs (111 to 115 atoms): 4,092 to 8,343 s each on 16 vCPUs (Intel Xeon, Intel Xeon 6975P-C).", "HSE06 single points in our DFT code, from r²SCAN+rVV10's states, 2 runs (112 to 118 atoms): 55 to 122 s each on one H100.", "basin hopping on the learned potentials PET-MAD-XS and PET-MAD-S (1.6), 4 runs (120 atoms): 1,864 to 3,766 s each on 16 vCPUs (AMD EPYC, Intel Xeon).", "random changes to structures, with no calculation: 8 s on 4 vCPUs (Intel Xeon).", "relaxations with a learned potential, and not DFT, 3 runs (120 atoms): 2 to 16 s each on one shared H100.", "r²SCAN+rVV10 relaxations of a coverage's candidates in our DFT code, with other functionals' single points, 2 runs (120 atoms): 3,334 to 6,563 s each on 16 vCPUs (Intel Xeon 6975P-C).", "a look for atoms to remove, on the learned potential PET-MAD-S (1.6): 92 s on 16 vCPUs (AMD EPYC 9755)."]}